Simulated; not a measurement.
{"formula": "Ti4CoSn", "space_group": "P4/mcc", "property": "electric field gradients and quadrupole couplings", "method": {"name": "r²SCAN", "program": "dft", "known_error": "In our tests on 74 crystals, none a known magnet or with a U, 83 quadrupole couplings lay typically 10% from the measured ones, but small ones can be far off, and in four salts with nearly degenerate d orbitals Fe's Mössbauer splittings were mostly 1.6 to 3 times too large."}, "notes": ["The gradients are for atoms at rest. Vzz is the tensor's principal value of largest size. A coupling is the size of eQVzz/h, for the isotope's tabulated quadrupole moment Q (Stone, IAEA, INDC(NDS)-0833, 2021).", "Spin–orbit coupling is left out, which can move the gradients at and beside Sn. In our tests it moved some heavy elements' by next to nothing, and Bi's in Bi₂Se₃ by over half.", "The gradients are those of the magnetic state, whose order, uneven filling of the orbitals or slight distortion can give a site a gradient or an asymmetry that the structure's symmetry forbids. Where it makes a site's atoms differ, the largest is given. An NQR line leaves out the hyperfine field of that order, which would split it.", "The remaining notes are on the crystal's structure and ground state.", "r²SCAN puts the magnetic metals Cr, Fe and Co too low in energy beside many of their compounds, so one that has been made can seem unstable, most of all where that element is among its competing phases."], "caution": "Some of these results are doubtful; see the notes after them.", "values": {"sites": {"Ti": {"Vzz_1e21_V_per_m2": 2.22, "asymmetry": 0.27, "isotope": "49Ti", "quadrupole_coupling_size_MHz": 13.3, "highest_NQR_line_MHz": 2.82}, "Co": {"Vzz_1e21_V_per_m2": 1.8, "asymmetry": 0.0, "Vzz_axis": "along c (towards a neighbouring Co)", "isotope": "59Co", "quadrupole_coupling_size_MHz": 18.3, "highest_NQR_line_MHz": 3.92}, "Sn": {"Vzz_1e21_V_per_m2": 14.1, "asymmetry": 0.0}}}, "structure": {"cell": {"a": 6.202, "c": 5.34}, "sites": [["Ti", "8m", 0.1325, 0.3178, 0], ["Co", "2a", 0, 0, 0.25], ["Sn", "2c", 0.5, 0.5, 0.25]], "relaxed_in": "r²SCAN", "starting_structure": "a guess, made by putting other elements into a structure that a learned potential had relaxed, and scaling its cell"}, "ground_state": {"method": "r²SCAN", "program": "dft", "energy_above_hull_meV_per_atom": 215, "magnetic_order": "antiferromagnetic", "kind_of_order_is_decided_in_this_method": false}, "notes_on_the_results": {"notes": ["By Löwdin's projections, Co's d orbitals hold 7.89 electrons, and dxy + dx²−y² − (dxz + dyz)/2 − dz² is +0.09, with z along the axis of Vzz. These counts move charge from anions to cations, so they compare only between sites with like neighbours, and to about 0.03 electron. A positive imbalance makes Vzz more positive, but uneven p orbitals, which aren't counted, often outweigh it.", "At Ti and Sn, a coarser mesh of k-points may change the gradient by up to a quarter, or by 0.04 × 10²¹ V/m² where it is small.", "The remaining notes are on the crystal's structure and ground state.", "The magnetic order is undecided, since the lowest states are too close to rank with confidence. DFT often gives a metal weak moments that the real one lacks, so this one's may not be real."]}, "run_times": {"this_property": ["r²SCAN single point with electric field gradients, 2 runs (12 atoms, spin-polarised): 36 s (432 k-points) and 75 s (896 k-points) on 16 vCPUs (AMD EPYC).", "r²SCAN single point (12 atoms, 432 k-points, spin-polarised): 63 s on 16 vCPUs (AMD EPYC).", "Together these used 46 vCPU-minutes."]}}